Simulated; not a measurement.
{"formula": "BaCuBi", "space_group": "P6_3/mmc", "property": "Seebeck coefficient against doping and temperature", "of": {"carriers": "holes"}, "method": {"name": "Boltzmann equation at a constant relaxation time, on r²SCAN's bands with spin–orbit coupling and without rVV10", "program": "The DFT code and BoltzTraP2 26.3.1", "known_error": "In our tests on six undoped semimetals at 300 K, it had the wrong sign in four, and missed the measured coefficients by 9 to 177 μV/K. In later tests with the DFT code on ScAs and WSi₂, whose bands overlap by over 1 eV, it had the right signs, and missed their small coefficients by up to 7 μV/K. Our only test on a doped crystal whose bands overlap by over 0.1 eV in r²SCAN was Cu₃SbSe₄, which is really a semiconductor, and there it missed measured coefficients by up to 340 μV/K. Our checks add no k-points between the lines that a note describes, so a value can occasionally be off by several times what they show, above all where many bands cross near an edge, as in a supercell."}, "notes": ["Each mass is that of one parabolic band with as many holes and the same conductivity or Seebeck coefficient. Those are of the holes alone, and count the undoped crystal's own among them.", "The values without an axis are for grains of all orientations side by side.", "While one sign of carrier conducts, the coefficient depends on how the relaxation time changes with energy, and not on its length. The second set of values has scattering in proportion to the density of states, which in doped crystals missed measurements by more, nearly always falling short, and sometimes had the wrong sign. Among undoped semimetals it had the measured sign in CoSi, NbP, NbAs, TaAs and ScAs, but on r²SCAN's bands not in Fe₂VAl.", "Doping only moves the Fermi level in the static crystal's bands, which is crude at 10²¹ per cm³. Phonon drag and polarons are left out, and whether the crystal can be so doped or so heated isn't calculated."], "caution": "Some of these results are doubtful; see the notes after them.", "values": {"net_doping_per_cm3": [1e+18, 1e+19, 1e+20, 1e+21], "seebeck_coefficient_microvolt_per_K": {"300 K": [-20, -18, 14, 15], "600 K": [-22, -19, 16, 31], "900 K": [-19, -17, 12, 47]}, "seebeck_coefficient_with_scattering_by_density_of_states_microvolt_per_K": {"300 K": [80, 80, 43, -8], "600 K": [71, 70, 45, -14], "900 K": [57, 56, 41, -17]}, "seebeck_coefficient_by_axis_microvolt_per_K": {"a": {"300 K": [-17, -15, 14, 16], "600 K": [-19, -16, 18, 33], "900 K": [-17, -14, 15, 50]}, "c": {"300 K": [-50, -47, 9, -3], "600 K": [-50, -46, -1, -2], "900 K": [-41, -38, -10, 2]}}, "conductivity_over_relaxation_time_1e18_per_ohm_m_s": {"300 K": [13, 13, 13, 50], "600 K": [15, 15, 15, 49], "900 K": [19, 19, 19, 48]}, "conductivity_over_relaxation_time_by_axis_1e18_per_ohm_m_s": {"a": {"300 K": [17, 17, 17, 71], "600 K": [20, 20, 21, 69], "900 K": [25, 25, 25, 68]}, "c": {"300 K": [4.2, 4.1, 3.6, 8.8], "600 K": [5.0, 4.9, 4.7, 8.8], "900 K": [6.0, 6.0, 5.8, 8.6]}}, "undoped_seebeck_coefficient_microvolt_per_K": {"300 K": -21, "600 K": -23, "900 K": -20}, "undoped_seebeck_coefficient_with_scattering_by_density_of_states_microvolt_per_K": {"300 K": 80, "600 K": 72, "900 K": 58}, "undoped_seebeck_coefficient_by_axis_microvolt_per_K": {"a": {"300 K": -17, "600 K": -19, "900 K": -17}, "c": {"300 K": -50, "600 K": -50, "900 K": -41}}, "undoped_conductivity_over_relaxation_time_1e18_per_ohm_m_s": {"300 K": 13, "600 K": 15, "900 K": 19}, "undoped_conductivity_over_relaxation_time_by_axis_1e18_per_ohm_m_s": {"a": {"300 K": 17, "600 K": 20, "900 K": 25}, "c": {"300 K": 4.2, "600 K": 5.0, "900 K": 6.0}}, "undoped_carriers_of_each_sign_per_cm3": {"300 K": 7.4e+19, "600 K": 1e+20, "900 K": 1.4e+20}, "fermi_level_below_the_valence_band_top_eV": {"300 K": [0.36, 0.36, 0.42, 0.9], "600 K": [0.39, 0.39, 0.45, 0.89], "900 K": [0.43, 0.43, 0.47, 0.87]}, "conductivity_mass_in_electron_masses": {"300 K": [0.23, 0.23, 0.26, 0.56], "600 K": [0.26, 0.26, 0.29, 0.57], "900 K": [0.3, 0.31, 0.33, 0.59]}, "seebeck_mass_in_electron_masses": {"300 K": [0.2, 0.2, 0.23, 0.49], "600 K": [0.23, 0.24, 0.26, 0.51], "900 K": [0.27, 0.28, 0.3, 0.53]}, "highest_power_factor_over_relaxation_time_1e10_W_per_m_K2_s": {"300 K": 1.4, "600 K": 5.1, "900 K": 11}, "doping_at_that_power_factor_per_cm3": {"300 K": 7e+20, "600 K": 6e+20, "900 K": 1e+21}, "seebeck_coefficient_at_that_power_factor_microvolt_per_K": {"300 K": 19, "600 K": 37, "900 K": 47}, "overlap_of_these_bands_eV": 0.4}, "structure": {"cell": {"a": 4.691, "c": 9.524}, "sites": [["Ba", "2a", 0, 0, 0], ["Cu", "2c", "1/3", "2/3", 0.25], ["Bi", "2d", "1/3", "2/3", 0.75]], "relaxed_in": "r²SCAN+rVV10", "starting_structure": "a measured one from the Crystallography Open Database"}, "ground_state": {"method": "r²SCAN+rVV10", "program": "dft", "energy_above_hull_meV_per_atom": 62, "magnetic_order": "none"}, "notes_on_the_results": {"notes": ["The undoped crystal's own electrons and holes change the coefficient by 10 μV/K or more up to 10²⁰ per cm³ at 300 K, up to 10²⁰ at 600 K and up to 10²⁰ at 900 K, and the second set's often at heavier doping and lower temperature too. Those values, of which some even have their sign reversed, hang on the overlap, and on giving electrons and holes the same relaxation time. r²SCAN can close a real gap.", "The bands have an overlap of 0.40 eV, against an overlap of 0.06 eV without spin–orbit coupling. A narrow gap or an overlap can change much with the method, and these results with it.", "Within 0.3 eV of their top, the valence bands have maxima at a point near k = (0, 0, 0.17) (2 valleys). Here k is in the reciprocal axes of the conventional cell. Valleys with a barrier of under 15 meV between them count as one. Where two bands cross, the interpolation can make the crossing look like a valley.", "The sums count the calculated bands' states within 1.2 eV of the band edges, with BoltzTraP2's limit on the Fermi function's argument (fd._FD_XMAX) set to 60. For the second set, our script finds the mean squared velocity at each energy in bins of 0.005 meV, on up to eight randomly shifted k-meshes.", "BoltzTraP2 interpolated the bands from 660 k-points that symmetry leaves distinct, and misses further points near the edges by about 1 meV. The crystal's lattice planes lie up to 9.5 Å apart, so each k-point near a band edge was put on a line of 16 across the zone, at right angles to those planes. As a check, the sums were repeated with lines of half as many, and with a Fourier series that is smoother from one line to the next, and on a coarser mesh of the interpolated bands, each time with other random shifts. That changes the given tables of Seebeck coefficients and conductivities by 2% or less, with a coefficient's size taken as at least 86 μV/K and at most 500.", "If the real crystal has a gap, even HSE06 may leave it too narrow or closed, since the structure was relaxed without one, which can move the bonds that set it.", "The undoped values hang on the overlap, and the coefficient above all on the assumption that electrons and holes have the same relaxation time. At 300, 600 and 900 K the two sets disagree even in its sign, so the bands alone don't settle it.", "The highest power factor is sought among the dopings of 10¹⁷ to 10²¹ per cm³ that give the coefficient the carriers' own sign, and leave the Fermi level within 0.5 eV of the overlap. At 900 K it is still rising at one of those limits. At 300, 600 and 900 K its coefficient is under 100 μV/K in size, so the carriers' own conduction of heat would leave a poor thermoelectric.", "The remaining notes are on the crystal's structure and ground state.", "The ground state's bands, in r²SCAN+rVV10, touch or overlap only slightly, and that functional can close a real gap.", "Spin–orbit coupling takes the ground state's density of states at the Fermi level from 0.04 to 0.08 per eV per atom."]}, "run_times": {"this_property": ["r²SCAN single point, 2 runs (6 atoms): 5 s (75 k-points) and 14 s (726 k-points) on 4 vCPUs (AMD EPYC).", "r²SCAN single point with band energies, 2 runs (6 atoms, 324 k-points): 12 s (bands at 8 k-points) and 22 s (bands at 115 k-points) on 4 vCPUs (AMD EPYC).", "r²SCAN single point with band energies (6 atoms, 324 k-points, bands at 331 k-points): 11 s on 16 vCPUs (AMD EPYC).", "r²SCAN+SOC single point with band energies, 4 runs (6 atoms, 405 k-points): from 10 s (bands at 36 k-points) to 33 s (bands at 216 k-points) on 16 vCPUs (AMD EPYC), summing to 84 s.", "r²SCAN+SOC single point with band energies, 2 runs (6 atoms, 405 k-points, bands at 152 k-points): 3.5 to 5.3 min each on 4 vCPUs (Intel Xeon).", "BoltzTraP2, band interpolation and Boltzmann transport, 4 runs (6 atoms, 8 bands): from 27 s to 56 s (both of those: 660 irreducible k-points) on 4 vCPUs (Intel Xeon), summing to 3.0 min.", "BoltzTraP2, band interpolation and search for valleys (6 atoms, 8 bands, 362 irreducible k-points): 11 s on 4 vCPUs (Intel Xeon).", "Together these used 77 vCPU-minutes."]}}